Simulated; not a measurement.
{"formula": "SrZnSn(PO4)2", "space_group": "P-1", "property": "orbital make-up of the electronic states", "method": {"name": "r²SCAN, with Löwdin's projections of the states", "program": "our DFT code", "known_error": "In our tests on 61 crystals, our DFT code and VASP agreed within 0.05 eV on a centre and 1 point on a share nine times in ten, but another choice of orbitals often changes a share by 10 to 60% of itself, and typically moves a centre by 0.1 eV, or by 0.3 for an early metal's d and 0.7 for a metal's p."}, "notes": ["Our DFT code projects the states on free atoms' orbitals, made orthogonal by Löwdin's method, and our own script averages over energy, so counts and shares are approximate.", "A shell's centre is the mean energy of the middle 80% of its filled states, over all its element's atoms, and its marks are the means around their 10% and 90% points. Its count includes its share of the bonds, so a formally empty shell has one too.", "What a shell has below the lowest energy that is counted, as in the 2s bands of N, O and F, is left out, so its count can be short.", "In our tests against measurement (in arXiv:1505.05245 and arXiv:2007.11150), r²SCAN put the d states of Zn and Cd 1.6 to 3.2 eV too high.", "Energies are from the valence-band top, and states are counted down to −12 eV, or −17 for Zn 3d and Sn 5s. A shell may have gaps between its marks, so its centre is a mean and needn't be a level. Weight in a distant band can pull a mark far out, and the centre too.", "The shares of the highest filled and the lowest empty state are means over any states that are degenerate with them. Those within 0.3 eV can differ, since a flatter band nearby can outweigh that state.", "The rest of the states lies in shells that aren't named, such as most elements' outer s, or in no orbital, as between the atoms. Most metals' empty p shells aren't projected on, so their neighbours' counts and shares take in part of that weight.", "The empty d shell of Sr is projected on for the shares, and not for the counts.", "The d shell of Sr is wide enough to take in part of the neighbours' states, so its weight in the filled states can be too high.", "These states are calculated without spin–orbit coupling, which would split Sn 5p.", "The remaining notes are on the crystal's structure and ground state.", "The gap in r²SCAN is typically 20 to 30% too narrow, by our tests."], "caution": "The crystal's structure or ground state is in some doubt; see the notes after the results.", "structure": {"cell": {"a": 5.344, "b": 8.291, "c": 10.247, "alpha": 119.62, "beta": 107.89, "gamma": 86.65}, "sites": [["Sr", "2i", 0.1144, 0.2467, 0.5088], ["Zn", "2i", 0.3986, 0.1935, 0.8894], ["Sn", "2i", -0.0085, 0.7239, 0.8855], ["P", "2i", 0.1808, 0.7267, 0.245], ["P", "2i", 0.451, 0.7588, 0.7365], ["O", "2i", 0.0514, 0.2962, 0.9014], ["O", "2i", 0.1332, 0.5615, 0.2698], ["O", "2i", 0.1703, 0.902, 0.3937], ["O", "2i", 0.3065, 0.2492, 0.317], ["O", "2i", 0.3044, 0.9285, 0.7501], ["O", "2i", 0.244, 0.5912, 0.633], ["O", "2i", 0.4473, 0.7145, 0.2126], ["O", "2i", 0.5942, 0.7774, 0.9041]], "relaxed_in": "r²SCAN", "starting_structure": "a calculated one from the Materials Project"}, "values": {"filled_shells": {"Zn 3d": {"electrons_per_atom": 9.9, "centre_eV": -5.1, "lower_mark_eV": -6.6, "upper_mark_eV": -3.2}, "Sn 5s": {"electrons_per_atom": 1.6, "centre_eV": -3.59, "lower_mark_eV": -8.4, "upper_mark_eV": -0.2}, "Sn 5p": {"electrons_per_atom": 1.2, "centre_eV": -3.31, "lower_mark_eV": -7.0, "upper_mark_eV": -0.3}, "P 3p": {"electrons_per_atom": 1.0, "centre_eV": -5.68, "lower_mark_eV": -7.3, "upper_mark_eV": -3.3}, "O 2p": {"electrons_per_atom": 5.1, "centre_eV": -3.52, "lower_mark_eV": -7.2, "upper_mark_eV": -1.3}}, "shares_within_0.3_eV_of_the_valence_band_top_percent": {"O 2p": 41, "Sn 5s": 37, "Sn 5p": 17, "Zn 3d": 1, "Sr 4d": 1, "the rest": 4}, "shares_within_0.3_eV_of_the_conduction_band_bottom_percent": {"Sn 5p": 58, "O 2p": 12, "Sr 4d": 2, "P 3p": 1, "Sn 5s": 1, "the rest": 27}, "shares_of_the_highest_filled_state_percent": {"O 2p": 42, "Sn 5s": 35, "Sn 5p": 17, "Sr 4d": 1, "Zn 3d": 1, "the rest": 3}, "shares_of_the_lowest_empty_state_percent": {"Sn 5p": 66, "O 2p": 12, "Sr 4d": 1, "the rest": 20}}, "ground_state": {"method": "r²SCAN", "program": "our DFT code", "energy_above_hull_meV_per_atom": 38, "magnetic_order": "none"}, "notes_on_the_results": {"notes": ["The remaining notes are on the crystal's structure and ground state.", "The crystal's relaxation moved far from the starting structure."]}, "run_times": {"this_property": ["Our DFT code, r²SCAN single point with density of states, 2 runs (26 atoms, 60 k-points, 616-point k-mesh for the density of states): 83 to 87 s each on 16 vCPUs (AMD EPYC).", "Of these, the runs added for the analysis of the shells (methods run: r²SCAN) used 22 vCPU-minutes.", "Of these, the runs added for the analysis of the band edges (methods run: r²SCAN) used 23 vCPU-minutes.", "A calculation may also rest on runs that weren't added for it."]}}